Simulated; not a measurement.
{"formula": "ZrSnS3", "space_group": "Pnma", "property": "self-trapping of a carrier as a small polaron", "of": {"carrier": "hole"}, "method": {"name": "r²SCAN+rVV10 supercell at one k-point, searched from several distortions in PBEsol, with the carrier's self-interaction avoided by taking its energy from an orbital of the distorted, neutral cell and its forces from a run with a twentieth of it", "program": "VASP 6.6.1, with our DFT code for the permittivities", "known_error": "In 34 cases in oxides and halides, of which only three were free holes, it agreed with measurement on whether a carrier traps itself."}, "notes": ["A starting distortion around a single atom was calculated for S and Sn, and for no other element.", "Only a few of the crystal's bonds and sites were distorted, so a trap elsewhere isn't ruled out.", "The values leave out spin–orbit coupling.", "The remaining notes are on the crystal's structure and ground state.", "The gap in r²SCAN+rVV10 is typically 20 to 30% too narrow, by our tests."], "structure": {"cell": {"a": 9.303, "b": 3.728, "c": 13.83}, "sites": [["Zr", "4c", 0.1622, 0.25, 0.0484], ["Sn", "4c", 0.0445, 0.25, 0.6715], ["S", "4c", 0.0113, 0.25, 0.8921], ["S", "4c", 0.1702, 0.25, 0.4928], ["S", "4c", 0.2719, 0.25, 0.2167]], "relaxed_in": "r²SCAN+rVV10", "starting_structure": "a measured one from the Crystallography Open Database"}, "values": {"trapping_energy_eV": 0.0}, "ground_state": {"method": "r²SCAN+rVV10", "program": "our DFT code", "energy_above_hull_meV_per_atom": 0, "magnetic_order": "none"}, "notes_on_the_results": {"notes": ["The supercell has 60 atoms, and its images lie 10.0 Å apart. In that cell, at one mean-value k-point, away from Γ, VASP relaxed six starting distortions with PBEsol, in which none bound the hole, and then the likeliest of them with r²SCAN+rVV10. In r²SCAN+rVV10, at that k-point, the undistorted cell's highest filled orbital is 59% on S, 31% on Sn and 9% on Zr, counting only what lies within spheres about the atoms.", "No self-trapped hole was found. From the likeliest starting structure it spread too far to count as localised in both functionals, even when the forces that it exerts on the atoms were artificially increased. So the trapping energy is given as 0. A large polaron, wider than the cell, isn't ruled out."]}, "run_times": {"this_property": ["Our DFT code, r²SCAN single point, 2 runs (20 atoms): 8 s (20 k-points) and 48 s (84 k-points) on 4 vCPUs.", "Our DFT code, r²SCAN single point with band energies (20 atoms, 20 k-points, bands at 93 k-points): 15 s on 16 vCPUs (AMD EPYC).", "Our DFT code, r²SCAN single point with band energies (20 atoms, 20 k-points, bands at 14 k-points): 28 s on 4 vCPUs (Intel Xeon).", "Our DFT code, r²SCAN DFPT Γ-point phonons, permittivity and Born charges with their ground state (20 atoms, 60 k-points, further k-points of its own for the field's response): 2.4 min on 16 vCPUs (AMD EPYC).", "pydefect, finite-size charge corrections: 2 s on 4 vCPUs (AMD EPYC)."]}}